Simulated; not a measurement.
{"material": "amorphous Hf₀.₇B₀.₃O₁.₈₅ on monolayer MoS₂", "family": "amorphous insulators on monolayer channels", "design": {"channel": "MoS2", "host": "Hf", "guest": "B", "share": 0.3, "nitrogen": 0}, "what": "one periodic stack of amorphous Hf₀.₇B₀.₃O₁.₈₅ and monolayer MoS₂, with two interfaces", "formula": "Hf28Mo12B12H8O78S24", "method": "A stack is periodic, with one perfect trigonal prismatic sheet of 12 formula units between the two faces of a film of the insulator. The film was melted and quenched alone by the learned potential PET-MAD, with every mass set to 25 u, and four hydrogens on each face, which extra anions balance (two H₂O in an oxide). Restraints kept it within 21 Å, the anions apart, and each hydrogen on an anion near its face. That potential, with D3's dispersion, laid the sheet on the film and set the stack's height. Then r²SCAN+rVV10 relaxed its atoms for up to about eight steps at Γ, and r²SCAN at one other k-point lined up the sheet and the film's middle by the potentials at their atoms. The insulator's edges are medians over 6 cells of the glass alone, which PET-MAD quenched and r²SCAN relaxed. They are from PBE0 with 1/ε∞ of exact exchange, in one snapshot of PET-MAD's zero-point and 300 K vibrations. The sheet is cut from the 2H crystal, as r²SCAN+rVV10 relaxes that. Its edges are the free sheet's in HSE06, each moved as spin–orbit coupling moves r²SCAN's. The code is our DFT code, but for the crystal, the spin–orbit shifts and the glass's ε∞, which are VASP's.", "check_against_measurements": {"summary": "This method failed its check, against 20 barriers for holes by photoemission on MoS₂ and WS₂ of one or more layers. A change of insulator was 1.31 eV off (root mean square), where 0.5 was allowed and predicting no change gives 1.28. The values were 1.0 eV off, and the worst, one each of TiO₂ and ZnO, 2.5 eV. Three changes of channel on silica were 0.95 eV off, against 0.57. Six conduction edges by internal photoemission were from 0.4 eV too low to 1.4 eV too high. These figures are from before hydrogen was tethered to the anions in the melt. The channel's gap, which the barrier for electrons subtracts, is unchecked, as are the density, the permittivity and the bonds.", "properties": {}}, "caveats": ["The barriers rest on the dipoles of the film's faces, which the potential and the assumed amount of hydrogen set, and the standard errors leave that out. The potential feels no long-range field, and nothing keeps a film unpolarised. So a stack's barriers are for the film's middle, between faces whose own can differ by 2 eV. An insulator that is grown on a sheet may meet it quite differently, and its screening of the sheet's gap isn't included.", "A stack has a gap if r²SCAN gives it over 0.3 eV at its one k-point. The others are averaged in, and the mean is unsound if they are the majority.", "By our own rule, a cell is partly crystallised if its cations' strongest Bragg peak is over half a perfect crystal's. Glassy ones have 0.15 to 0.4 of it, and some lie between.", "The hybrid's gaps of these glasses can miss those of real films by about 2 eV either way. Silica's is 9.9 eV against a measured 8.9 (Afanas'ev and Stesmans, 2000).", "The quick quench leaves defects in some films, such as molecules of water, or silicon with under four anions."], "against_photoemission": "This very pair wasn't compared. In the check's HfO₂ on multilayer MoS₂, the barrier for holes is 0.19 eV above the median of 2 series of measurements (whose values span 0.2 eV). This design may miss by another amount.", "this_stack": {"electron_barrier_ev": 2.578, "hole_barrier_ev": 2.147, "r2scan_gap_at_one_k_point_ev": 2.129}, "mean_of_all_stacks": {"electron_barrier_ev": 2.389, "hole_barrier_ev": 2.337, "percent_with_a_gap": 100.0}, "partly_crystallised": false, "strongest_bragg_peak_of_the_cations": 0.192, "closest_pair_across_without_hydrogen": {"atoms": "S–O", "angstrom": 3.02}, "hydrogens_on_no_anion": 0, "oxygens_with_two_or_more_hydrogens": 0, "quench_ps": 14.7, "structure_from_learned_potential": {"lattice_angstrom": [[11.0, 0.0, 0.0], [-5.5, 9.526, 0.0], [0.0, 0.0, 23.044]], "sites_fractional": [["Mo", 0.1762, 0.6668, 0.064], ["S", 0.8422, 0.3333, 0.9973], ["S", 0.8437, 0.3341, 0.1322], ["Mo", 0.3431, 0.0014, 0.0647], ["S", 0.0091, 0.6665, 0.9969], ["S", 0.0105, 0.6677, 0.1315], ["Mo", 0.1764, 0.1676, 0.064], ["S", 0.843, 0.8334, 0.9967], ["S", 0.8433, 0.8326, 0.1313], ["Mo", 0.3432, 0.5003, 0.0642], ["S", 0.0098, 0.1676, 0.9964], ["S", 0.0116, 0.169, 0.1313], ["Mo", 0.5096, 0.8338, 0.0641], ["S", 0.1753, 0.499, 0.9969], ["S", 0.1765, 0.5007, 0.1316], ["Mo", 0.5103, 0.3347, 0.0653], ["S", 0.1766, 0.0009, 0.9968], ["S", 0.1754, 0.0011, 0.1316], ["Mo", 0.6764, 0.6667, 0.0643], ["S", 0.3443, 0.3341, 0.9971], ["S", 0.3423, 0.3341, 0.132], ["Mo", 0.8437, 0.0008, 0.0642], ["S", 0.5102, 0.6674, 0.9968], ["S", 0.5099, 0.6677, 0.1317], ["Mo", 0.6768, 0.1682, 0.0651], ["S", 0.3432, 0.835, 0.9969], ["S", 0.3429, 0.8338, 0.1317], ["Mo", 0.8426, 0.4999, 0.0647], ["S", 0.5114, 0.1695, 0.9982], ["S", 0.5096, 0.1677, 0.1327], ["Mo", 0.0097, 0.8337, 0.064], ["S", 0.6761, 0.4999, 0.9973], ["S", 0.6769, 0.5015, 0.1324], ["Mo", 0.0091, 0.3333, 0.0643], ["S", 0.6764, 0.0019, 0.9972], ["S", 0.6751, 0.0002, 0.1316], ["O", 0.1468, 0.7995, 0.2946], ["B", 0.2432, 0.6244, 0.6826], ["O", 0.75, 0.9584, 0.6346], ["O", 0.6309, 0.6432, 0.4086], ["B", 0.4428, 0.079, 0.4327], ["Hf", 0.6948, 0.3777, 0.4767], ["Hf", 0.6976, 0.5416, 0.6879], ["B", 0.4571, 0.1666, 0.8486], ["O", 0.3933, 0.9854, 0.3882], ["O", 0.1887, 0.1983, 0.458], ["O", 0.7466, 0.5867, 0.4973], ["O", 0.8488, 0.3264, 0.4296], ["O", 0.3969, 0.4521, 0.5431], ["Hf", 0.7215, 0.9404, 0.7971], ["O", 0.2495, 0.6456, 0.742], ["Hf", 0.5665, 0.5992, 0.5007], ["O", 0.559, 0.8443, 0.7263], ["O", 0.7405, 0.4836, 0.3978], ["Hf", 0.7307, 0.0986, 0.4197], ["Hf", 0.9773, 0.8441, 0.7025], ["O", 0.0574, 0.8798, 0.4457], ["O", 0.343, 0.9646, 0.5934], ["O", 0.6921, 0.0817, 0.7413], ["O", 0.1163, 0.5192, 0.5431], ["Hf", 0.7781, 0.9707, 0.5403], ["Hf", 0.5325, 0.4307, 0.3661], ["O", 0.002, 0.7467, 0.7669], ["O", 0.028, 0.7388, 0.5588], ["O", 0.5205, 0.5315, 0.6544], ["O", 0.3314, 0.5925, 0.653], ["O", 0.1816, 0.755, 0.4496], ["O", 0.9168, 0.6458, 0.6679], ["O", 0.3868, 0.2388, 0.8435], ["Hf", 0.2236, 0.5346, 0.8147], ["Hf", 0.9994, 0.5694, 0.7386], ["O", 0.1479, 0.2463, 0.5777], ["O", 0.4314, 0.5631, 0.8003], ["Hf", 0.1873, 0.8713, 0.3779], ["O", 0.6473, 0.9979, 0.4947], ["Hf", 0.5769, 0.7522, 0.6473], ["Hf", 0.3791, 0.352, 0.7789], ["B", 0.2423, 0.18, 0.3461], ["O", 0.9383, 0.1846, 0.6688], ["O", 0.1628, 0.0478, 0.5518], ["O", 0.3093, 0.659, 0.881], ["O", 0.4592, 0.2535, 0.7269], ["B", 0.5759, 0.6178, 0.7951], ["O", 0.5834, 0.1783, 0.4345], ["O", 0.9197, 0.9972, 0.7156], ["Hf", 0.2555, 0.6334, 0.4749], ["O", 0.7514, 0.7415, 0.6858], ["O", 0.9149, 0.1338, 0.4774], ["O", 0.3986, 0.4975, 0.3464], ["O", 0.462, 0.007, 0.7144], ["O", 0.5977, 0.2209, 0.6438], ["O", 0.7173, 0.1991, 0.3315], ["O", 0.8823, 0.8533, 0.3606], ["O", 0.9787, 0.6622, 0.3643], ["O", 0.6804, 0.7441, 0.8099], ["O", 0.1301, 0.6277, 0.6598], ["O", 0.6074, 0.7453, 0.2986], ["O", 0.2885, 0.6478, 0.3769], ["O", 0.972, 0.0122, 0.6099], ["B", 0.3938, 0.8725, 0.5835], ["O", 0.887, 0.0932, 0.3717], ["O", 0.9072, 0.097, 0.8164], ["O", 0.4541, 0.6788, 0.4638], ["O", 0.1962, 0.3346, 0.8159], ["O", 0.056, 0.5757, 0.8285], ["O", 0.6383, 0.7503, 0.5622], ["O", 0.3257, 0.7943, 0.5355], ["O", 0.1669, 0.2466, 0.3398], ["O", 0.4013, 0.0408, 0.8779], ["Hf", 0.4963, 0.71, 0.3714], ["O", 0.8569, 0.4211, 0.5285], ["O", 0.019, 0.4225, 0.3238], ["Hf", 0.9755, 0.3361, 0.503], ["Hf", 0.3659, 0.0941, 0.6611], ["Hf", 0.1898, 0.8821, 0.5199], ["O", 0.1626, 0.0395, 0.36], ["Hf", 0.963, 0.5556, 0.5957], ["B", 0.5604, 0.9696, 0.7221], ["Hf", 0.1833, 0.431, 0.3598], ["O", 0.7832, 0.4345, 0.7374], ["O", 0.9304, 0.5821, 0.2694], ["Hf", 0.3171, 0.3972, 0.6298], ["B", 0.0951, 0.1037, 0.582], ["O", 0.3666, 0.2462, 0.6128], ["Hf", 0.8475, 0.715, 0.4254], ["O", 0.9175, 0.3788, 0.6442], ["O", 0.6584, 0.4123, 0.3003], ["O", 0.1719, 0.9845, 0.6865], ["O", 0.0244, 0.3948, 0.7596], ["O", 0.5915, 0.9301, 0.8556], ["Hf", 0.0339, 0.2227, 0.7561], ["Hf", 0.7778, 0.9253, 0.3151], ["O", 0.8647, 0.0167, 0.243], ["B", 0.6272, 0.3167, 0.6006], ["Hf", 0.8396, 0.4097, 0.3425], ["B", 0.0231, 0.6879, 0.3067], ["B", 0.8884, 0.034, 0.6581], ["B", 0.9046, 0.2568, 0.6284], ["O", 0.236, 0.3049, 0.7093], ["O", 0.3535, 0.0736, 0.476], ["Hf", 0.633, 0.2337, 0.7407], ["O", 0.5966, 0.5134, 0.7705], ["O", 0.5667, 0.2831, 0.5461], ["O", 0.1397, 0.4259, 0.4437], ["O", 0.4968, 0.3808, 0.454], ["O", 0.7214, 0.4573, 0.6124], ["Hf", 0.3358, 0.2434, 0.5154], ["Hf", 0.0093, 0.0443, 0.4238], ["O", 0.8381, 0.8767, 0.4754], ["O", 0.6203, 0.9232, 0.3724], ["O", 0.4851, 0.8597, 0.6159], ["O", 0.3841, 0.2413, 0.343], ["O", 0.5844, 0.21, 0.8229], ["O", 0.8704, 0.1991, 0.5737], ["H", 0.9654, 0.5863, 0.2304], ["H", 0.62, 0.1621, 0.3216], ["H", 0.6309, 0.3917, 0.2602], ["H", 0.8372, 0.9933, 0.2033], ["H", 0.5486, 0.9854, 0.8659], ["H", 0.4068, 0.7322, 0.8811], ["H", 0.3141, 0.0156, 0.8971], ["H", 0.0797, 0.662, 0.8481]]}, "structure_after_r2scan": {"lattice_angstrom": [[11.0, 0.0, 0.0], [-5.5, 9.526, 0.0], [0.0, 0.0, 23.044]], "sites_fractional": [["Mo", 0.1789, 0.6761, 0.0559], ["S", 0.8449, 0.3425, 0.9884], ["S", 0.8453, 0.3436, 0.1243], ["Mo", 0.3456, 0.0099, 0.0564], ["S", 0.0122, 0.676, 0.9881], ["S", 0.0122, 0.6761, 0.1236], ["Mo", 0.1787, 0.1767, 0.0557], ["S", 0.8456, 0.8434, 0.9879], ["S", 0.8452, 0.8417, 0.1232], ["Mo", 0.3449, 0.5098, 0.0557], ["S", 0.0118, 0.1766, 0.988], ["S", 0.0129, 0.1767, 0.1237], ["Mo", 0.5117, 0.8429, 0.0558], ["S", 0.1765, 0.5078, 0.9884], ["S", 0.1789, 0.5098, 0.124], ["Mo", 0.5119, 0.3436, 0.0562], ["S", 0.1792, 0.0098, 0.9882], ["S", 0.1783, 0.0099, 0.1237], ["Mo", 0.6784, 0.6763, 0.0556], ["S", 0.3455, 0.3435, 0.988], ["S", 0.3448, 0.3434, 0.1237], ["Mo", 0.8457, 0.0098, 0.056], ["S", 0.5117, 0.6764, 0.9879], ["S", 0.5119, 0.6763, 0.1235], ["Mo", 0.6788, 0.1769, 0.0566], ["S", 0.3452, 0.8436, 0.9886], ["S", 0.3454, 0.8427, 0.1239], ["Mo", 0.845, 0.5095, 0.056], ["S", 0.5128, 0.1773, 0.989], ["S", 0.5118, 0.177, 0.1243], ["Mo", 0.0122, 0.843, 0.0558], ["S", 0.6783, 0.5093, 0.988], ["S", 0.6787, 0.5103, 0.1238], ["Mo", 0.0115, 0.3426, 0.0565], ["S", 0.6791, 0.0108, 0.9886], ["S", 0.678, 0.0092, 0.1237], ["O", 0.1466, 0.7959, 0.2972], ["B", 0.2435, 0.6226, 0.6847], ["O", 0.7514, 0.9556, 0.6368], ["O", 0.6298, 0.6415, 0.4124], ["B", 0.4416, 0.0754, 0.4358], ["Hf", 0.6934, 0.3747, 0.4792], ["Hf", 0.6961, 0.5386, 0.6912], ["B", 0.4481, 0.1543, 0.8464], ["O", 0.392, 0.9795, 0.392], ["O", 0.1847, 0.1927, 0.4636], ["O", 0.7447, 0.5837, 0.5005], ["O", 0.847, 0.3249, 0.4317], ["O", 0.3952, 0.4478, 0.5461], ["Hf", 0.7306, 0.9423, 0.7971], ["O", 0.2548, 0.6448, 0.744], ["Hf", 0.5642, 0.5952, 0.5036], ["O", 0.5602, 0.8423, 0.7277], ["O", 0.7396, 0.4827, 0.4008], ["Hf", 0.7298, 0.096, 0.4203], ["Hf", 0.9773, 0.8436, 0.704], ["O", 0.0566, 0.8776, 0.4482], ["O", 0.3407, 0.9605, 0.5974], ["O", 0.6939, 0.0802, 0.7425], ["O", 0.1146, 0.5152, 0.5459], ["Hf", 0.7748, 0.9691, 0.5418], ["Hf", 0.5311, 0.4291, 0.3693], ["O", 0.0033, 0.7489, 0.7691], ["O", 0.0265, 0.7359, 0.5619], ["O", 0.5204, 0.5289, 0.657], ["O", 0.3294, 0.5893, 0.6542], ["O", 0.1763, 0.7493, 0.4529], ["O", 0.9163, 0.644, 0.6708], ["O", 0.3792, 0.2287, 0.8433], ["Hf", 0.2299, 0.54, 0.8177], ["Hf", 0.0007, 0.5708, 0.742], ["O", 0.1459, 0.2405, 0.5834], ["O", 0.4353, 0.5633, 0.8051], ["Hf", 0.186, 0.8663, 0.3808], ["O", 0.6441, 0.9926, 0.4952], ["Hf", 0.5777, 0.7497, 0.6493], ["Hf", 0.3817, 0.3526, 0.7814], ["B", 0.2422, 0.1777, 0.3505], ["O", 0.9385, 0.1806, 0.6723], ["O", 0.1626, 0.0436, 0.5567], ["O", 0.3207, 0.6742, 0.8808], ["O", 0.4667, 0.2587, 0.7282], ["B", 0.5798, 0.619, 0.799], ["O", 0.5817, 0.1759, 0.4369], ["O", 0.9123, 0.9913, 0.7215], ["Hf", 0.2529, 0.6307, 0.4781], ["O", 0.7508, 0.7384, 0.6877], ["O", 0.9111, 0.132, 0.4783], ["O", 0.3955, 0.4942, 0.351], ["O", 0.4616, 0.0045, 0.7179], ["O", 0.5996, 0.2157, 0.6468], ["O", 0.715, 0.1966, 0.3338], ["O", 0.8818, 0.849, 0.3629], ["O", 0.9763, 0.657, 0.3661], ["O", 0.6853, 0.7453, 0.8132], ["O", 0.1303, 0.6279, 0.6631], ["O", 0.6066, 0.7354, 0.3025], ["O", 0.286, 0.6468, 0.3797], ["O", 0.9768, 0.0059, 0.6185], ["B", 0.3932, 0.8702, 0.5863], ["O", 0.8836, 0.0871, 0.3728], ["O", 0.909, 0.1049, 0.8203], ["O", 0.4498, 0.6723, 0.4664], ["O", 0.1996, 0.3381, 0.8185], ["O", 0.0603, 0.5781, 0.8315], ["O", 0.6364, 0.7482, 0.5638], ["O", 0.3245, 0.7922, 0.538], ["O", 0.1638, 0.2423, 0.3478], ["O", 0.3858, 0.0211, 0.8697], ["Hf", 0.4946, 0.7074, 0.3746], ["O", 0.8549, 0.4167, 0.5314], ["O", 0.016, 0.4195, 0.326], ["Hf", 0.9738, 0.3333, 0.5053], ["Hf", 0.3668, 0.092, 0.6649], ["Hf", 0.1881, 0.8795, 0.5233], ["O", 0.1642, 0.0364, 0.3632], ["Hf", 0.9606, 0.5521, 0.5986], ["B", 0.5608, 0.9673, 0.7247], ["Hf", 0.1812, 0.4302, 0.3624], ["O", 0.7858, 0.434, 0.741], ["O", 0.9294, 0.5807, 0.2705], ["Hf", 0.3164, 0.3938, 0.6325], ["B", 0.0952, 0.0982, 0.5881], ["O", 0.368, 0.2437, 0.6158], ["Hf", 0.8469, 0.7135, 0.4284], ["O", 0.9208, 0.3759, 0.6458], ["O", 0.6565, 0.4091, 0.3032], ["O", 0.1741, 0.9861, 0.6919], ["O", 0.0286, 0.398, 0.7616], ["O", 0.5936, 0.9301, 0.8531], ["Hf", 0.0372, 0.2265, 0.7596], ["Hf", 0.7752, 0.9182, 0.3164], ["O", 0.8543, 0.0069, 0.2428], ["B", 0.6278, 0.3118, 0.6038], ["Hf", 0.8377, 0.4088, 0.345], ["B", 0.0222, 0.6843, 0.3085], ["B", 0.8875, 0.0298, 0.6624], ["B", 0.9067, 0.2526, 0.6309], ["O", 0.2386, 0.3026, 0.7125], ["O", 0.352, 0.0702, 0.479], ["Hf", 0.6369, 0.2331, 0.7431], ["O", 0.599, 0.5143, 0.7735], ["O", 0.5679, 0.279, 0.5492], ["O", 0.1367, 0.4236, 0.4459], ["O", 0.496, 0.3772, 0.4569], ["O", 0.7212, 0.4525, 0.6162], ["Hf", 0.3351, 0.2396, 0.519], ["Hf", 0.0091, 0.0429, 0.4255], ["O", 0.8393, 0.8767, 0.478], ["O", 0.6189, 0.9195, 0.3733], ["O", 0.4868, 0.8586, 0.6177], ["O", 0.3838, 0.2408, 0.3453], ["O", 0.5803, 0.2044, 0.8245], ["O", 0.8716, 0.1939, 0.5762], ["H", 0.9676, 0.5839, 0.2323], ["H", 0.6171, 0.1586, 0.3244], ["H", 0.6225, 0.3789, 0.2644], ["H", 0.8281, 0.9941, 0.2027], ["H", 0.5507, 0.9859, 0.8622], ["H", 0.417, 0.751, 0.8773], ["H", 0.2919, 0.9883, 0.8837], ["H", 0.0802, 0.662, 0.8525]]}, "definitions": "The barrier for holes is the channel's valence edge less the insulator's, and that for electrons is the insulator's conduction edge less the channel's. By our own rule, the glass's valence edge passes over one filled level for every 20 anions, which in oxides usually puts it 0.2 to 0.7 eV under the highest, and with nitrogen can put it further. Its conduction edge passes over up to as many empty levels that are spread over fewer than ten atoms.", "run_times": ["r²SCAN and HSE06 on the channel in our DFT code, 2 runs (3 to 12 atoms): 8 to 30 s each on 16 vCPUs (AMD EPYC, Intel Xeon).", "melt, quench and vibrations of the glass with PET-MAD, 6 runs (114 atoms): 2,538 to 2,713 s each on 4 vCPUs (AMD EPYC).", "r²SCAN relaxation of the glass in our DFT code, 6 runs (114 atoms): 170 to 969 s each on 16 vCPUs (AMD EPYC, Intel Xeon).", "levels of the glass in our DFT code, once with HSE06 and twice with dielectric-dependent PBE0, 6 runs (114 atoms): 505 to 909 s each on 16 vCPUs (AMD EPYC, Intel Xeon).", "melt and quench of the film with PET-MAD, 16 runs (126 atoms): 1,660 to 2,568 s each on 4 vCPUs (AMD EPYC).", "relaxation of the sheet on the film with PET-MAD and D3, 16 runs (162 atoms): 400 to 730 s each on 4 vCPUs (AMD EPYC).", "r²SCAN+rVV10 relaxation of the stack in our DFT code, 16 runs (162 atoms): 93 to 201 s each on 16 vCPUs (AMD EPYC, Intel Xeon)."]}